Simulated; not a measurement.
{"formula": "Sr4Fe4O11", "space_group": "Cmmm", "property": "lattice thermal conductivity", "of": {"temperature_K": 600}, "method": {"name": "the phonons' Boltzmann equation with three-phonon, four-phonon and isotope scattering but none by spins, and wave-like tunnelling between branches, on forces from r²SCAN+U", "program": "The DFT code, phono3py 4.13 and FourPhonon 1.3, with our own scripts for the force constants", "known_error": "In our test of r²SCAN near 300 K on 7 crystals with such strongly damped phonons, it was typically a factor of 1.4 from the measured value, and mostly too low. None of those was a metal or a magnet, or held hydrogen."}, "notes": ["The conductivity is a mean over directions, for the perfect lattice as it is at 0 K, whether or not that survives to this temperature.", "The force constants were fitted to the forces in 38 randomly displaced supercells, with Born charges found by perturbation theory with PBEsol+U, on the crystal as relaxed in that, with a U of 3.5 eV on Fe.", "The forces are those of the antiferromagnetic state that was calculated, at 0 K. Heat that the spins carry is left out, and so is their scattering of phonons. That scattering would lower the lattice's part, above all where the spins are disordered. In our test at 300 K, MnF₂, MnO and MnTe, and NiO and Fe₂O₃ with a U, came out at 0.7 to 1.4 times their measured conductivities, but Cr₂O₃ at 3.4 times.", "The strongest bonds set the cubic forces' share, which says little of a loosely held atom.", "The carriers' medians are weighted by the heat that each mode carries, and that of the free path needn't be the product of the other two. These medians follow whichever modes still carry the heat, so more scattering can raise them.", "Branches are counted from the lowest at each wavevector.", "The phonons' mesh has 450 wavevectors, and a listed mode's share of the heat is that of all its equivalent wavevectors together. The modes nearest Γ also stand for the longer waves that the mesh misses, so their shares, and those of the lowest frequencies, depend on the mesh. The four-phonon rates are sampled at random, so the lifetime and share of a mode that is scattered mostly that way can be far off.", "Tunnelling between branches is in the conductivity, and is left out of the shares of the heat and of the medians.", "The grains' walls are taken to scatter every phonon. The values by axis within one grain have the bulk crystal's tunnelling.", "An element's sites are numbered in the order in which the structure lists them.", "The heat capacity and the diffusivity too are the vibrations' alone.", "Wavevectors q are in the reciprocal axes of the conventional cell. After ≡ comes the shortest equivalent one.", "The remaining notes are on the crystal's structure and ground state.", "In our tests on oxides, the gap in r²SCAN with a U missed measured ones by 0.5 eV on average, and was about as often too wide as too narrow.", "r²SCAN+U can choose the wrong magnetic order, or give one to a crystal that really has none."], "caution": "Some of these results are doubtful; see the notes after them.", "values": {"conductivity_W_per_m_K": 2.0, "conductivity_by_axis_W_per_m_K": {"a": 2.0, "b": 2.0, "c": 2.1}, "isotopically_pure_conductivity_W_per_m_K": 2.0, "conductivity_in_100_nm_grains_W_per_m_K": 1.9, "conductivity_by_axis_within_one_100_nm_grain_W_per_m_K": {"a": 1.9, "b": 1.8, "c": 1.9}, "frequency_below_which_heat_is_carried_in_100_nm_grains_cm-1": {"50%": 93, "90%": 424}, "percent_of_heat_by_the_lowest_three_branches_in_100_nm_grains": 50, "lattice_thermal_diffusivity_mm2_per_s": 0.63, "isochoric_heat_capacity_MJ_per_m3_K": 3.21, "heat_carriers": {"median_free_path_nm": 4.4, "median_speed_km_per_s": 3.0, "median_lifetime_ps": 1.4, "percent_of_heat_capacity_that_carries_half_the_heat": 0.92}, "frequency_below_which_heat_is_carried_cm-1": {"50%": 76, "90%": 388}, "percent_of_heat_by_frequency_cm-1": {"0 to 100": 57, "100 to 200": 17, "200 to 300": 10, "300 to 400": 7, "400 to 500": 4, "500 to 600": 4, "over 600": 2}, "percent_of_heat_by_branch": {"1": 15, "2": 26, "3": 15, "4": 3, "5": 1, "6": 1, "7 to 57": 40}, "modes_that_carry_the_most_heat": [{"branch": 3, "at": "q = (0, 0, 1/9)", "equivalent_wavevectors": 2, "frequency_cm-1": 49, "speed_km_per_s": 7.0, "lifetime_ps": 7.6, "percent_of_heat": 4.1}, {"branch": 2, "at": "q = (0, 1/5, 1/9)", "equivalent_wavevectors": 4, "frequency_cm-1": 40, "speed_km_per_s": 4.2, "lifetime_ps": 10, "percent_of_heat": 3.4}, {"branch": 2, "at": "q = (1/5, 1/5, 1/9)", "equivalent_wavevectors": 8, "frequency_cm-1": 52, "speed_km_per_s": 3.8, "lifetime_ps": 5.4, "percent_of_heat": 3.0}, {"branch": 3, "at": "q = (1/5, 0, 0)", "equivalent_wavevectors": 2, "frequency_cm-1": 55, "speed_km_per_s": 5.9, "lifetime_ps": 4.2, "percent_of_heat": 2.2}, {"branch": 3, "at": "q = (1/5, 1/5, 0)", "equivalent_wavevectors": 4, "frequency_cm-1": 70, "speed_km_per_s": 6.0, "lifetime_ps": 2.7, "percent_of_heat": 2.2}, {"branch": 2, "at": "q = (0, 1/5, 0)", "equivalent_wavevectors": 2, "frequency_cm-1": 24, "speed_km_per_s": 3.9, "lifetime_ps": 15, "percent_of_heat": 2.2}, {"branch": 2, "at": "q = (1/5, 1/5, 0)", "equivalent_wavevectors": 4, "frequency_cm-1": 41, "speed_km_per_s": 3.6, "lifetime_ps": 6.3, "percent_of_heat": 1.9}, {"branch": 3, "at": "q = (1/5, 0, 1/9)", "equivalent_wavevectors": 4, "frequency_cm-1": 71, "speed_km_per_s": 5.5, "lifetime_ps": 2.7, "percent_of_heat": 1.9}], "heat_capacity_weighted_anharmonic_linewidth_percent_of_frequency": 6.9, "cubic_forces_at_classical_thermal_displacements_percent_of_harmonic": 23, "four_phonon_percent_of_heat_carrying_phonons_scattering": 22, "tunnelling_percent_of_conductivity": 40}, "structure": {"cell": {"a": 7.689, "b": 10.996, "c": 5.48}, "sites": [["Sr", "2a", 0, 0, 0], ["Sr", "2b", 0.5, 0, 0], ["Sr", "4j", 0, 0.2589, 0.5], ["Fe", "4e", 0.25, 0.25, 0], ["Fe", "4h", 0.2529, 0, 0.5], ["O", "2c", 0.5, 0, 0.5], ["O", "4i", 0, 0.271, 0], ["O", "16r", 0.2237, 0.1195, 0.2628]], "relaxed_in": "r²SCAN+U (U = 2.5 eV on Fe)", "starting_structure": "a measured one from the Crystallography Open Database"}, "ground_state": {"method": "r²SCAN+U", "program": "dft", "energy_above_hull_meV_per_atom": 0, "magnetic_order": "antiferromagnetic"}, "notes_on_the_results": {"notes": ["The conductivity would be 25% higher without four-phonon scattering, and unchanged in the relaxation-time approximation.", "Our own correction for the longest sound waves, which phono3py's mesh samples poorly, gives 8% of the conductivity.", "Tunnelling isn't calculated again for the mean values without four-phonon scattering, with one isotope of each element and in grains, but is held at 0.80 W/(m K).", "By the fitted force constants, the lowest optical mode at Γ is 77 cm⁻¹, moving the atoms mostly along a, with 91% of its kinetic energy on Sr (78% on Sr2 and 12% on Sr3); and the lowest mode of the waves that double the cell, at the zone-boundary point q = (1, 0, 0) ≡ (0, 1, 0), is 71 cm⁻¹, moving the atoms mostly along c, with 51% of its kinetic energy on Sr (39% on Sr2 and 11% on Sr1), 37% on O (20% on O3 and 11% on O1) and 12% on Fe (12% on Fe2).", "At 600 K its phonons are strongly damped. Heat then also shifts their frequencies, which is left out, and can change the value by a third or more.", "A separate calculation of its harmonic spectrum, by frozen waves, found no imaginary mode at its own wavevectors."]}, "run_times": {"this_property": ["Drawing of randomly displaced supercells: 3 s on 4 vCPUs (Intel Xeon).", "r²SCAN+U single point, 42 runs (spin-polarised): from 68 s (114 atoms, 6 k-points) to 6.1 min (190 atoms, 9 k-points) on 16 vCPUs (AMD EPYC), summing to 1.9 h.", "PBEsol+U single point, 2 runs (38 atoms, 24 k-points, spin-polarised): 21 to 27 s each on 4 vCPUs (AMD EPYC).", "PBEsol+U single point, 2 runs (38 atoms, 96 k-points, spin-polarised): 22 to 25 s each on 16 vCPUs.", "PBEsol+U search for the lowest filling of the orbitals (38 atoms, 8 k-points, spin-polarised, light settings): 51 s on 4 vCPUs (AMD EPYC).", "PBEsol+U relaxation (38 atoms, 54 k-points, spin-polarised, 6 steps): 23 s on 16 vCPUs (AMD EPYC).", "PBEsol+U single point with band energies, 3 runs (38 atoms, 96 k-points, spin-polarised): from 20 s (bands at 8 k-points) to 55 s (bands at 80 k-points) on 16 vCPUs (AMD EPYC), summing to 1.7 min.", "PBEsol+U DFPT permittivity and Born charges with their ground state (38 atoms, 96 k-points, 576-point k-mesh for the field's response in a reduced basis, spin-polarised): 18 min on 32 vCPUs (AMD EPYC).", "phono3py and FourPhonon, phonon Boltzmann transport with three-phonon scattering and randomly sampled four-phonon processes, after a fit of force constants to given forces (19 atoms, 450 three-phonon q-points): 5.2 min on 16 vCPUs (AMD EPYC).", "Together these used 43 vCPU-hours."]}}